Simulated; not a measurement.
{"formula": "Rh2WO6", "space_group": "P4_2/mnm", "property": "Seebeck coefficient against doping and temperature", "of": {"carriers": "holes"}, "method": {"name": "Boltzmann equation at a constant relaxation time, on r²SCAN's bands with spin–orbit coupling", "program": "The DFT code and BoltzTraP2 26.3.1", "known_error": "In our tests on six undoped semimetals at 300 K, it had the wrong sign in four, and missed the measured coefficients by 9 to 177 μV/K. In later tests with the DFT code on ScAs and WSi₂, whose bands overlap by over 1 eV, it had the right signs, and missed their small coefficients by up to 7 μV/K. In our tests on 18 doped crystals with gaps under 1 eV in r²SCAN, it missed 76 measured coefficients by 24 μV/K in the median, and nine in ten by under 100. Our checks add no k-points between the lines that a note describes, so a value can occasionally be off by several times what they show, above all where many bands cross near an edge, as in a supercell."}, "notes": ["The undoped values hang on the gap, and the coefficient above all on the assumption that electrons and holes have the same relaxation time.", "Each mass is that of one parabolic band with as many holes and the same conductivity or Seebeck coefficient. Those are of the holes alone, and count the undoped crystal's own among them.", "The values without an axis are for grains of all orientations side by side.", "While one sign of carrier conducts, the coefficient depends on how the relaxation time changes with energy, and not on its length. The second set of values has scattering in proportion to the density of states, which in doped crystals missed measurements by more, nearly always falling short, and sometimes had the wrong sign.", "Doping only moves the Fermi level in the static crystal's bands, which is crude at 10²¹ per cm³. Phonon drag and polarons are left out, and whether the crystal can be so doped or so heated isn't calculated."], "caution": "Some of these results are doubtful; see the notes after them.", "structure": {"cell": {"a": 4.619, "c": 9.093}, "sites": [["Rh", "4e", 0, 0, 0.3318], ["W", "2a", 0, 0, 0], ["O", "4f", 0.2999, 0.2999, 0], ["O", "8j", 0.3041, 0.3041, 0.344]], "relaxed_in": "r²SCAN", "starting_structure": "a calculated one from the Materials Cloud three-dimensional crystals database, as copied in the data set Massive Atomic Diversity"}, "values": {"net_doping_per_cm3": [1e+18, 1e+19, 1e+20, 1e+21], "seebeck_coefficient_microvolt_per_K": {"300 K": [-23, 3, 192, 147], "600 K": [-39, -34, 17, 169], "900 K": [-70, -68, -49, 102]}, "seebeck_coefficient_with_scattering_by_density_of_states_microvolt_per_K": {"300 K": [-120, -126, -147, 56], "600 K": [-92, -93, -106, -97], "900 K": [-76, -77, -83, -109]}, "seebeck_coefficient_by_axis_microvolt_per_K": {"a": {"300 K": [-53, -32, 158, 147], "600 K": [-62, -58, -13, 163], "900 K": [-101, -100, -82, 82]}, "c": {"300 K": [37, 70, 238, 148], "600 K": [3, 10, 69, 176], "900 K": [-5, -4, 17, 132]}}, "conductivity_over_relaxation_time_1e18_per_ohm_m_s": {"300 K": [1.4, 1.3, 1.7, 11], "600 K": [4.8, 4.8, 4.5, 9.4], "900 K": [9.4, 9.4, 9.0, 10]}, "conductivity_over_relaxation_time_by_axis_1e18_per_ohm_m_s": {"a": {"300 K": [1.4, 1.3, 1.4, 8.6], "600 K": [4.7, 4.7, 4.3, 7.7], "900 K": [9.5, 9.5, 8.9, 9.1]}, "c": {"300 K": [1.4, 1.4, 2.1, 16], "600 K": [5.0, 4.9, 5.0, 13], "900 K": [9.1, 9.1, 9.0, 13]}}, "undoped_seebeck_coefficient_microvolt_per_K": {"300 K": -26, "600 K": -40, "900 K": -71}, "undoped_seebeck_coefficient_with_scattering_by_density_of_states_microvolt_per_K": {"300 K": -120, "600 K": -92, "900 K": -76}, "undoped_seebeck_coefficient_by_axis_microvolt_per_K": {"a": {"300 K": -55, "600 K": -62, "900 K": -102}, "c": {"300 K": 34, "600 K": 3, "900 K": -6}}, "undoped_conductivity_over_relaxation_time_1e18_per_ohm_m_s": {"300 K": 1.4, "600 K": 4.8, "900 K": 9.4}, "undoped_conductivity_over_relaxation_time_by_axis_1e18_per_ohm_m_s": {"a": {"300 K": 1.4, "600 K": 4.7, "900 K": 9.5}, "c": {"300 K": 1.4, "600 K": 5.0, "900 K": 9.1}}, "undoped_carriers_of_each_sign_per_cm3": {"300 K": 2.8e+19, "600 K": 1.2e+20, "900 K": 2.8e+20}, "fermi_level_below_the_valence_band_top_eV": {"300 K": [-0.07, -0.06, -0.03, 0.04], "600 K": [-0.12, -0.12, -0.09, 0.0], "900 K": [-0.16, -0.16, -0.14, -0.05]}, "conductivity_mass_in_electron_masses": {"300 K": [2.4, 2.4, 2.4, 2.6], "600 K": [3.1, 3.1, 3.1, 3.3], "900 K": [3.9, 3.9, 3.9, 4.0]}, "seebeck_mass_in_electron_masses": {"300 K": [6.0, 6.0, 6.1, 6.0], "600 K": [5.3, 5.3, 5.3, 5.0], "900 K": [4.4, 4.4, 4.4, 4.3]}, "highest_power_factor_over_relaxation_time_1e10_W_per_m_K2_s": {"300 K": 24, "600 K": 27, "900 K": 11}, "doping_at_that_power_factor_per_cm3": {"300 K": 1e+21, "600 K": 1e+21, "900 K": 1e+21}, "seebeck_coefficient_at_that_power_factor_microvolt_per_K": {"300 K": 150, "600 K": 169, "900 K": 102}, "gap_of_these_bands_eV": 0.03}, "ground_state": {"method": "r²SCAN", "program": "dft", "energy_above_hull_meV_per_atom": 0, "magnetic_order": "none"}, "notes_on_the_results": {"notes": ["The undoped crystal's own electrons and holes change the coefficient by 10 μV/K or more up to 10²⁰ per cm³ at 300 K, up to 10²¹ at 600 K and up to 10²¹ at 900 K, and the second set's often at heavier doping and lower temperature too. Those values, of which some even have their sign reversed, hang on the gap, and on giving electrons and holes the same relaxation time. r²SCAN usually makes a gap too narrow. HSE06 gives these bands a gap of 1.21 eV.", "The bands have a gap of 0.03 eV, against a gap or overlap of under 0.05 eV without spin–orbit coupling. A narrow gap or an overlap can change much with the method, and these results with it.", "Within 0.3 eV of their top, the valence bands have maxima at a point near k = (0.26, 0.26, 0) (4 valleys), at Γ (one valley, 0.07 eV lower), at A (one valley, 0.11 eV lower) and at a point near k = (0.11, 0.08, 0) (one valley, 0.26 eV lower). Here k is in the reciprocal axes of the conventional cell. Valleys with a barrier of under 15 meV between them count as one. Where two bands cross, the interpolation can make the crossing look like a valley.", "The sums count the calculated bands' states within 1.2 eV of the band edges, with BoltzTraP2's limit on the Fermi function's argument (fd._FD_XMAX) set to 60. For the second set, our script finds the mean squared velocity at each energy in bins of 0.005 meV, on up to eight randomly shifted k-meshes.", "BoltzTraP2 interpolated the bands from 385 k-points that symmetry leaves distinct, and misses further points near the edges by about 1 meV. The crystal's lattice planes lie up to 9.1 Å apart, so each k-point near a band edge was put on a line of 12 across the zone, at right angles to those planes. As a check, the sums were repeated with lines of half as many, and with a Fourier series that is smoother from one line to the next, and on a coarser mesh of the interpolated bands, each time with other random shifts. That changes the given tables of Seebeck coefficients and conductivities by 2% or less, with a coefficient's size taken as at least 86 μV/K and at most 500.", "If the real crystal has a gap, even HSE06 may leave it too narrow or closed, since the structure was relaxed without one, which can move the bonds that set it.", "The highest power factor is sought among the dopings of 10¹⁷ to 10²¹ per cm³ that give the coefficient the carriers' own sign, and leave the Fermi level within 0.5 eV of the gap. At 600 and 900 K it is still rising at one of those limits.", "The remaining notes are on the crystal's structure and ground state.", "The ground state's bands, in r²SCAN, touch or overlap only slightly, and that functional can close a real gap."]}, "run_times": {"this_property": ["r²SCAN+SOC single point with band energies, 4 runs (18 atoms, 294 k-points): from 29 s (bands at 30 k-points) to 92 s (bands at 231 k-points) on 16 vCPUs, summing to 3.5 min.", "BoltzTraP2, band interpolation and Boltzmann transport, 4 runs (18 atoms, 11 bands): from 15 s (237 irreducible k-points) to 49 s (385 irreducible k-points) on 4 vCPUs (Intel Xeon), summing to 99 s.", "BoltzTraP2, band interpolation and search for valleys (18 atoms, 11 bands, 160 irreducible k-points): 2 s on 4 vCPUs (Intel Xeon).", "Together these used 63 vCPU-minutes."]}}